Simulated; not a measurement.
{"formula": "Ni4Rh3Ir4", "space_group": "Immm", "property": "altermagnetism and spin splitting", "method": {"name": "r²SCAN", "program": "dft", "known_error": "Its classing of a given order agreed with a second analysis for all 137 antiferromagnets in our tests, so it is as sure as the calculated order and structure."}, "notes": ["The values leave out spin–orbit coupling."], "caution": "The crystal's structure or ground state is in some doubt; see the notes after the results.", "values": {"is_altermagnet": false, "largest_spin_moment_within_a_sphere_μB": 0.4}, "structure": {"cell": {"a": 2.682, "b": 3.655, "c": 28.789}, "sites": [["Ni", "4i", 0, 0, 0.1824], ["Ni", "4i", 0, 0, 0.4546], ["Rh", "2a", 0, 0, 0], ["Rh", "4i", 0, 0, 0.3637], ["Ir", "4i", 0, 0, 0.0894], ["Ir", "4i", 0, 0, 0.2734]], "relaxed_in": "r²SCAN", "starting_structure": "a calculated one from the Alexandria database"}, "ground_state": {"method": "r²SCAN", "program": "dft", "energy_above_hull_meV_per_atom": 35, "magnetic_order": "antiferromagnetic", "kind_of_order_is_decided_in_this_method": false}, "notes_on_the_results": {"notes": ["In the calculated order, spins are parallel out to 11.63 Å, and opposed in all of the Ni2–Ni2 pairs at 12.00 Å and in none at 12.21 Å. That leaves out the Ni atoms with smaller moments. An element's sites are numbered as they come in the structure. The real crystal's pattern can be another.", "It isn't an altermagnet, since a translation takes one spin's atoms to the other's, which makes the two spins' bands the same at every k-point. None of the orders that were searched is one.", "The remaining notes are on the crystal's structure and ground state.", "The magnetic order is undecided, since the lowest states are too close to rank with confidence. DFT often gives a metal weak moments that the real one lacks, so this one's may not be real."]}}